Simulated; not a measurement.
{"formula": "(VO)2(C2O4)(OH)2·2H2O", "space_group": "P-1", "property": "electronic permittivity and Born charges", "method": {"name": "HSE06 perturbation theory, with the ions held, on the structure from r²SCAN+U+rVV10 (U = 1 eV on V), in its magnetic order", "program": "dft", "known_error": "In our tests of HSE06 on 15 magnetic insulators, beside four in which it gave no value or didn't finish, the electronic permittivity was typically 6% from the measured one, and no crystal's mean error was much over 10%, except in two compounds of Eu, whose values were 20 and 51% too high, but no tested crystal was molecular or hydrogen-bonded or was made of layers or chains."}, "notes": ["The indices and the reflectance, at normal incidence, hold well below the gap and above the vibrations, and the polarisability is by Clausius and Mossotti's relation. A single permittivity is a mean over directions, and the single index and the reflectance follow from the mean electronic permittivity. The principal indices are listed lowest first, and the birefringence is their spread.", "Tensors have x along a and y in the plane of a and b, and a Born tensor is that of the atom at its site's listed position, with a row for each direction of the field. An element's sites are numbered in the structure's order.", "The structure's stability wasn't tested in HSE06.", "The remaining notes are on the crystal's structure and ground state.", "r²SCAN+U+rVV10 can choose the wrong magnetic order, or give one to a crystal that really has none.", "A U can give moments to a compound with one d electron that really has none, as it does the metal SrVO₃, and VO₂, whose ions really pair."], "caution": "The crystal's structure or ground state is in some doubt; see the notes after the results.", "values": {"electronic_permittivity": 2.93, "refractive_index": 1.71, "principal_refractive_indices": [1.585, 1.693, 1.849], "birefringence": 0.264, "reflectance_below_the_gap": 0.069, "electronic_polarisability_Å3_per_formula_unit": 17.0, "electronic_permittivity_tensor": [[2.95, -0.36, -0.12], [-0.36, 2.85, 0.25], [-0.12, 0.25, 3.0]], "born_charges_e": [{"site": "V", "mean": 3.39, "tensor": [[3.3, -0.47, -0.38], [-0.38, 3.45, 0.11], [-0.4, 0.17, 3.42]]}, {"site": "H1", "mean": 0.7, "tensor": [[0.3, -0.15, -0.09], [-0.37, 1.27, 0.42], [-0.16, 0.3, 0.51]]}, {"site": "H2", "mean": 0.67, "tensor": [[1.12, -0.08, 0.31], [0.03, 0.35, 0.08], [0.58, -0.02, 0.53]]}, {"site": "H3", "mean": 0.8, "tensor": [[1.61, -0.3, 0.23], [-0.39, 0.4, -0.08], [0.06, -0.01, 0.38]]}, {"site": "C", "mean": 1.7, "tensor": [[1.28, -0.63, -0.48], [-0.7, 1.33, 0.9], [-0.79, 1.15, 2.48]]}, {"site": "O1", "mean": -1.56, "tensor": [[-1.25, -0.2, -0.22], [-0.18, -1.64, 0], [-0.36, 0.16, -1.79]]}, {"site": "O2", "mean": -1.35, "tensor": [[-1.12, 0.53, 0.32], [0.63, -1.07, -0.6], [0.76, -0.94, -1.86]]}, {"site": "O3", "mean": -1.47, "tensor": [[-2.24, 0.93, -0.01], [0.99, -1.46, -0.09], [0.08, -0.11, -0.72]]}, {"site": "O4", "mean": -1.29, "tensor": [[-1.57, -0.16, 0.1], [-0.03, -1.57, 0.03], [0.21, -0.09, -0.72]]}, {"site": "O5", "mean": -1.57, "tensor": [[-1.43, 0.53, 0.23], [0.39, -1.06, -0.75], [0.02, -0.61, -2.23]]}]}, "structure": {"cell": {"a": 5.114, "b": 5.582, "c": 7.134, "alpha": 76.1, "beta": 69.3, "gamma": 76.23}, "sites": [["V", "2i", 0.0584, 0.2089, 0.3122], ["H", "2i", 0.1666, 0.6378, 0.2936], ["H", "2i", 0.2351, 0.125, 0.6317], ["H", "2i", 0.4642, 0.4544, 0.2744], ["C", "2i", 0.4034, 0.0557, 0.9343], ["O", "2i", 0.064, 0.1283, 0.5972], ["O", "2i", 0.1649, 0.1743, 0.017], ["O", "2i", 0.241, 0.6101, 0.6668], ["O", "2i", 0.2898, 0.4902, 0.2343], ["O", "2i", 0.5024, 0.0187, 0.7537]], "relaxed_in": "r²SCAN+U+rVV10 (U = 1 eV on V)", "starting_structure": "a calculated one from the Materials Cloud three-dimensional crystals database, as copied in the data set Massive Atomic Diversity"}, "ground_state": {"method": "r²SCAN+U+rVV10", "program": "dft", "energy_above_hull_meV_per_atom": 37, "magnetic_order": "antiferromagnetic", "kind_of_order_is_decided_in_this_method": false}, "notes_on_the_results": {"notes": ["The remaining notes are on the crystal's structure and ground state.", "The magnetic order is undecided, since the lowest states are too close to rank with confidence.", "The gap depends on the order: in r²SCAN+U+rVV10 and on the same k-points, another state, with a net moment of 1.0 μB per formula unit, has a gap that is 0.11 eV narrower."]}, "run_times": {"this_property": ["HSE06 single point (40 atoms, 16 k-points, spin-polarised): 7.2 min on 16 vCPUs (Intel Xeon).", "HSE06 DFPT permittivity and Born charges with their ground state (40 atoms, 16 k-points, further k-points of its own for the field's response, spin-polarised): 13 min on 32 vCPUs (Intel Xeon).", "Together these used 8.7 vCPU-hours."]}}